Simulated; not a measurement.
{"formula": "IrCu7Zn4", "space_group": "P-1", "property": "Bader charges", "method": {"name": "r²SCAN, with Bader's analysis of the density", "program": "our DFT code", "known_error": "In our tests on over 100 crystals, our DFT code's and VASP's mean charges of an element differed by 0.01 e in the median, and by about 0.3 e at most, in perchlorates, where our DFT code's match a calculation with all the electrons."}, "notes": ["Sites are numbered by element in the order of the structure's list, and are given only where an element's atoms differ by 0.05 e or more.", "A Bader charge is not an oxidation state: in a salt it's usually smaller, and in an alloy it also counts how the atoms share the space.", "Our own script averages the atoms' charges, and gives any maximum of the density on a bond between two like atoms of a non-metal or metalloid to those atoms.", "Electrons between the atoms, as in an electride, count as an atom's unless the density has a maximum there.", "The values leave out spin–orbit coupling."], "structure": {"cell": {"a": 4.53, "b": 5.176, "c": 6.895, "alpha": 101.04, "beta": 96.08, "gamma": 107.85}, "sites": [["Ir", "1a", 0, 0, 0], ["Cu", "1c", 0, 0.5, 0], ["Cu", "2i", 0.0011, 0.1723, 0.667], ["Cu", "2i", 0.497, 0.9129, 0.1717], ["Cu", "2i", 0.4985, 0.2459, 0.5006], ["Zn", "2i", 0.0022, 0.3245, 0.3383], ["Zn", "2i", 0.4958, 0.584, 0.8316]], "relaxed_in": "r²SCAN", "starting_structure": "a calculated one from the Alexandria database"}, "values": {"mean_charges_e": {"Ir": -0.86, "Cu": -0.02, "Zn": 0.26}, "charges_of_unlike_sites_e": {"Cu1": 0.0, "Cu2": -0.03, "Cu3": 0.03, "Cu4": -0.08}, "mean_basin_volumes_Å3": {"Ir": 18.3, "Cu": 11.9, "Zn": 11.8}}, "ground_state": {"method": "r²SCAN", "program": "our DFT code", "energy_above_hull_meV_per_atom": 55, "magnetic_order": "none"}, "run_times": {"this_property": ["Our DFT code, r²SCAN single point with Bader charges (12 atoms, 624 k-points): 34 s on 16 vCPUs (AMD EPYC)."]}}